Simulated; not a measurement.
{"formula": "La3Co4Ge4", "space_group": "I-43m", "property": "electric field gradients and quadrupole couplings", "method": {"name": "r²SCAN", "program": "dft", "known_error": "In our tests on 74 crystals, none a known magnet or with a U, 83 quadrupole couplings lay typically 10% from the measured ones, but small ones can be far off, and in four salts with nearly degenerate d orbitals Fe's Mössbauer splittings were mostly 1.6 to 3 times too large."}, "notes": ["The gradients are for atoms at rest. Vzz is the tensor's principal value of largest size. A coupling is the size of eQVzz/h, for the isotope's tabulated quadrupole moment Q (Stone, IAEA, INDC(NDS)-0833, 2021).", "The gradients are those of the magnetic state, whose order, uneven filling of the orbitals or slight distortion can give a site a gradient or an asymmetry that the structure's symmetry forbids. Where it makes a site's atoms differ, the largest is given. An NQR line leaves out the hyperfine field of that order, which would split it.", "The remaining notes are on the crystal's structure and ground state.", "r²SCAN puts the magnetic metals Cr, Fe and Co too low in energy beside many of their compounds, so one that has been made can seem unstable, most of all where that element is among its competing phases.", "r²SCAN can give a metal moments that are too large, or that the real one lacks, and can choose the wrong order."], "caution": "Some of these results are doubtful; see the notes after them.", "structure": {"cell": {"a": 7.443}, "sites": [["La", "6b", 0, 0.5, 0.5], ["Co", "8c", 0.1285, 0.1285, 0.1285], ["Ge", "8c", 0.3113, 0.3113, 0.3113]], "relaxed_in": "r²SCAN", "starting_structure": "a calculated one from the Alexandria database"}, "values": {"sites": {"La": {"Vzz_1e21_V_per_m2": -28.1, "asymmetry": 0.0, "isotope": "139La", "quadrupole_coupling_size_MHz": 140, "highest_NQR_line_MHz": 30.0}, "Co": {"Vzz_1e21_V_per_m2": 1.55, "asymmetry": 0.0, "Vzz_axis": "along ⟨111⟩ (towards a neighbouring Ge)", "isotope": "59Co", "quadrupole_coupling_size_MHz": 15.7, "highest_NQR_line_MHz": 3.37}, "Ge": {"Vzz_1e21_V_per_m2": -7.0, "asymmetry": 0.0, "isotope": "73Ge", "quadrupole_coupling_size_MHz": 33.2, "highest_NQR_line_MHz": 5.53}}}, "ground_state": {"method": "r²SCAN", "program": "dft", "energy_above_hull_meV_per_atom": 40, "magnetic_order": "antiferromagnetic"}, "notes_on_the_results": {"notes": ["Among the atoms of Co, Vzz lies along 4 different directions.", "By Löwdin's projections, Co's d orbitals hold 7.88 electrons, and dxy + dx²−y² − (dxz + dyz)/2 − dz² is +0.08, with z along the axis of Vzz. These counts move charge from anions to cations, so they compare only between sites with like neighbours, and to about 0.03 electron. A positive imbalance makes Vzz more positive, but uneven p orbitals, which aren't counted, often outweigh it.", "At La and Ge, a coarser mesh of k-points may change the gradient by up to a quarter, or by 0.04 × 10²¹ V/m² where it is small.", "The remaining notes are on the crystal's structure and ground state.", "Learned potentials relaxed some other structures of this formula and put them higher, and DFT didn't calculate them, so one may still be lower."]}, "run_times": {"this_property": ["r²SCAN single point with electric field gradients, 2 runs (22 atoms, spin-polarised): 51 s (256 k-points) and 62 s (500 k-points) on 16 vCPUs (AMD EPYC).", "r²SCAN single point (22 atoms, 256 k-points, spin-polarised): 54 s on 16 vCPUs (AMD EPYC).", "Together these used 45 vCPU-minutes."]}}